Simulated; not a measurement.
{"formula": "La2FeCoGe2C", "space_group": "Cm", "property": "orbital make-up of the electronic states", "method": {"name": "r²SCAN, with Löwdin's projections of the states", "program": "our DFT code", "known_error": "In our tests on 61 crystals, our DFT code and VASP agreed within 0.05 eV on a centre and 1 point on a share nine times in ten, but another choice of orbitals often changes a share by 10 to 60% of itself, and typically moves a centre by 0.1 eV, or by 0.3 for an early metal's d and 0.7 for a metal's p."}, "notes": ["Our DFT code projects the states on free atoms' orbitals, made orthogonal by Löwdin's method, and our own script averages over energy, so counts and shares are approximate.", "A shell's centre is the mean energy of the middle 80% of its filled states, over all its element's atoms, and its marks are the means around their 10% and 90% points. Its count includes its share of the bonds, so a formally empty shell has one too.", "Energies are from the Fermi level, and states are counted down to −12 eV, or −17 for La 5d, Ge 4s, Ge 4p and C 2p. A shell may have gaps between its marks, so its centre is a mean and needn't be a level. Weight in a distant band can pull a mark far out, and the centre too.", "Densities of states are of both spins, and are converged to about 5%, except beside narrow peaks and in dips. Those at the Fermi level are averaged over about 0.1 eV, so beside a steep edge they take in its tail.", "The rest of the states lies in shells that aren't named, such as most elements' outer s, or in no orbital, as between the atoms. Most metals' empty p shells aren't projected on, so their neighbours' counts and shares take in part of that weight.", "The d shell of La is wide enough to take in part of the neighbours' states, so its weight in the filled states and at the Fermi level can be too high.", "The f shell of La is empty in the free atom, so its count is mixed in from other states, and its weight in the filled states and at the Fermi level depends much on the projection.", "The remaining notes are on the crystal's structure and ground state.", "r²SCAN puts the magnetic metals Cr, Fe and Co too low in energy beside many of their compounds, so one that has been made can seem unstable, most of all where that element is among its competing phases.", "r²SCAN can give a metal moments that are too large, or that the real one lacks, and can choose the wrong order."], "caution": "The crystal's structure or ground state is in some doubt; see the notes after the results.", "values": {"filled_shells": {"La 5d": {"electrons_per_atom": 2.1, "centre_eV": null, "lower_mark_eV": null, "upper_mark_eV": -0.5}, "La 4f": {"electrons_per_atom": 0.2, "centre_eV": -1.96, "lower_mark_eV": -5.8, "upper_mark_eV": -0.3}, "Fe 3d": {"electrons_per_atom": 6.7, "centre_eV": -2.55, "lower_mark_eV": -4.4, "upper_mark_eV": -0.8}, "Co 3d": {"electrons_per_atom": 7.8, "centre_eV": -2.4, "lower_mark_eV": -4.3, "upper_mark_eV": -0.8}, "Ge 4s": {"electrons_per_atom": 1.4, "centre_eV": -8.76, "lower_mark_eV": -9.5, "upper_mark_eV": -5.9}, "Ge 4p": {"electrons_per_atom": 3.0, "centre_eV": -2.66, "lower_mark_eV": -4.5, "upper_mark_eV": -0.9}, "C 2p": {"electrons_per_atom": 3.2, "centre_eV": -3.65, "lower_mark_eV": -5.0, "upper_mark_eV": -1.5}}, "states_at_the_fermi_level_per_eV_per_atom": 0.32, "mean_states_per_eV_per_atom_in_ranges_from_the_fermi_level": {"−1.5 to 0 eV": 0.69, "−0.3 to 0 eV": 0.41, "0 to 0.3 eV": 0.46, "0 to 1.5 eV": 0.64}, "shares_at_the_fermi_level_percent": {"La 5d": 29, "Fe 3d": 20, "Co 3d": 20, "Ge 4p": 17, "La 4f": 5, "C 2p": 3, "Ge 4s": 1, "the rest": 5}, "states_at_the_fermi_level_per_eV_per_atom_of_its_element": {"La 5d": 0.33, "La 4f": 0.052, "Fe 3d": 0.45, "Co 3d": 0.45, "Ge 4s": 0.014, "Ge 4p": 0.19, "C 2p": 0.072}}, "structure": {"cell": {"a": 11.26, "b": 4.095, "c": 7.203, "beta": 127.57}, "sites": [["La", "2a", 0, 0, 0], ["La", "2a", 0.1075, 0, 0.5939], ["Fe", "2a", 0.369, 0, 0.2217], ["Co", "2a", 0.7361, 0, 0.3734], ["Ge", "2a", 0.3672, 0, 0.5533], ["Ge", "2a", 0.7378, 0, 0.0388], ["C", "2a", 0.5525, 0, 0.2969]], "relaxed_in": "r²SCAN", "starting_structure": "a calculated one from the Open Quantum Materials Database"}, "ground_state": {"method": "r²SCAN", "program": "our DFT code", "energy_above_hull_meV_per_atom": 50, "magnetic_order": "antiferromagnetic"}, "notes_on_the_results": {"notes": ["Part of La 5d lies far down, among the s bands, which pull its lower mark down to −8.6 eV, and can pull its centre too, which comes out at −2.80 eV, so neither is given as a value.", "Within 1.5 eV of the Fermi level the density of states, per eV and atom and averaged over about 0.1 eV, is highest (1.07) at the lower end of that range. Within 1.5 eV of the Fermi level it is lowest (0.32) at the Fermi level.", "The remaining notes are on the crystal's structure and ground state.", "In its magnetic order, a distortion strains the crystal by up to 0.6% and shifts atoms by up to 0.04 Å, which is averaged out in the structure that is given."]}, "run_times": {"this_property": ["Our DFT code, r²SCAN single point with density of states (14 atoms, 210 k-points, 1,296-point k-mesh for the density of states, spin-polarised): 7.9 min on 16 vCPUs (Intel Xeon)."]}}